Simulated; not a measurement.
{"formula": "La3TiIn12", "space_group": "P4/mmm", "property": "electric field gradients and quadrupole couplings", "method": {"name": "r²SCAN", "program": "dft", "known_error": "In our tests on 74 crystals, none a known magnet or with a U, 83 quadrupole couplings lay typically 10% from the measured ones, but small ones can be far off, and in four salts with nearly degenerate d orbitals Fe's Mössbauer splittings were mostly 1.6 to 3 times too large."}, "notes": ["The gradients are for atoms at rest. Vzz is the tensor's principal value of largest size. A coupling is the size of eQVzz/h, for the isotope's tabulated quadrupole moment Q (Stone, IAEA, INDC(NDS)-0833, 2021). A site's number counts its element's sites in the structure's order.", "Spin–orbit coupling is left out, which can move the gradients at and beside In. In our tests it moved some heavy elements' by next to nothing, and Bi's in Bi₂Se₃ by over half.", "The gradients are those of the magnetic state, whose order, uneven filling of the orbitals or slight distortion can give a site a gradient or an asymmetry that the structure's symmetry forbids. Where it makes a site's atoms differ, the largest is given. An NQR line leaves out the hyperfine field of that order, which would split it."], "caution": "Some of these results are doubtful; see the notes after them.", "values": {"sites": {"La1": {"Vzz_1e21_V_per_m2": 1.52, "asymmetry": 0.0, "isotope": "139La", "quadrupole_coupling_size_MHz": 7.58, "highest_NQR_line_MHz": 1.62}, "La2": {"Vzz_1e21_V_per_m2": 2.33, "asymmetry": 0.0, "isotope": "139La", "quadrupole_coupling_size_MHz": 11.6, "highest_NQR_line_MHz": 2.49}, "Ti": {"Vzz_1e21_V_per_m2": -1.06, "asymmetry": 0.0, "isotope": "49Ti", "quadrupole_coupling_size_MHz": 6.3, "highest_NQR_line_MHz": 1.35}, "In1": {"Vzz_1e21_V_per_m2": 12.4, "asymmetry": 0.0, "Vzz_axis": "along c", "isotope": "115In", "quadrupole_coupling_size_MHz": 231, "highest_NQR_line_MHz": 38.4}, "In2": {"Vzz_1e21_V_per_m2": 7.55, "asymmetry": 0.0, "Vzz_axis": "along c", "isotope": "115In", "quadrupole_coupling_size_MHz": 141, "highest_NQR_line_MHz": 23.5}, "In3": {"Vzz_1e21_V_per_m2": 11.5, "asymmetry": 0.0, "Vzz_axis": "along c", "isotope": "115In", "quadrupole_coupling_size_MHz": 215, "highest_NQR_line_MHz": 35.9}, "In4": {"Vzz_1e21_V_per_m2": 11.2, "asymmetry": 0.18, "Vzz_axis": "at right angles to c", "isotope": "115In", "quadrupole_coupling_size_MHz": 208, "highest_NQR_line_MHz": 34.6}, "In5": {"Vzz_1e21_V_per_m2": 11.1, "asymmetry": 0.07, "Vzz_axis": "at right angles to c", "isotope": "115In", "quadrupole_coupling_size_MHz": 206, "highest_NQR_line_MHz": 34.4}}}, "structure": {"cell": {"a": 4.699, "c": 18.597}, "sites": [["La", "1a", 0, 0, 0], ["La", "2g", 0, 0, 0.2623], ["Ti", "1b", 0, 0, 0.5], ["In", "1c", 0.5, 0.5, 0], ["In", "1d", 0.5, 0.5, 0.5], ["In", "2h", 0.5, 0.5, 0.2543], ["In", "4i", 0, 0.5, 0.1301], ["In", "4i", 0, 0.5, 0.391]], "relaxed_in": "r²SCAN", "starting_structure": "a calculated one from the Alexandria database"}, "ground_state": {"method": "r²SCAN", "program": "dft", "energy_above_hull_meV_per_atom": 45, "magnetic_order": "antiferromagnetic"}, "notes_on_the_results": {"notes": ["By Löwdin's projections, In1's p orbital along the axis of Vzz holds 0.52 electrons, and the two across it 0.68 each on average; In3's p orbital along the axis of Vzz holds 0.53 electrons, and the two across it 0.68 each on average; In4's p orbital along the axis of Vzz holds 0.54 electrons, and the two across it 0.69 each on average. These counts move charge from anions to cations, so they compare only between sites with like neighbours, and to about 0.03 electron. In our tests an imbalance of under 0.2 electron followed the gradient poorly.", "At La1, La2 and Ti, a coarser mesh of k-points may change the gradient by up to a quarter, or by 0.04 × 10²¹ V/m² where it is small.", "The remaining notes are on the crystal's structure and ground state.", "Only some starts reach its moments, and DFT often gives such a metal moments that the real one lacks, so this one's may not be real."]}, "run_times": {"this_property": ["r²SCAN single point with electric field gradients, 2 runs (32 atoms, spin-polarised): 2.5 min (100 k-points) and 3.7 min (128 k-points) on 16 vCPUs (Intel Xeon).", "r²SCAN single point (32 atoms, 128 k-points, spin-polarised): 2.6 min on 16 vCPUs (Intel Xeon).", "Together these used 2.4 vCPU-hours."]}}